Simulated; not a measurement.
{"formula": "Hg(NH2)Cl", "space_group": "Pmma", "property": "Seebeck coefficient against doping and temperature", "of": {"carriers": "holes"}, "method": {"name": "Boltzmann equation at a constant relaxation time, on HSE06's bands with spin–orbit coupling, as our own script fitted them to its levels and r²SCAN's", "program": "The DFT code and BoltzTraP2 26.3.1", "known_error": "In our only tests with gaps over 1 eV in r²SCAN, on three oxides and TiCoSb, whose gaps reach 2.2 eV, it fell short of all 14 measured coefficients, typically by a third."}, "notes": ["BoltzTraP2 interpolated the bands from 261 k-points that symmetry leaves distinct, and misses further points near the edges by about 1 meV.", "Each mass is that of one parabolic band with as many holes and the same conductivity or Seebeck coefficient.", "The values without an axis are for grains of all orientations side by side.", "While one sign of carrier conducts, the coefficient depends on how the relaxation time changes with energy, and not on its length. The second set of values has scattering in proportion to the density of states, which in doped crystals missed measurements by more, nearly always falling short, and sometimes had the wrong sign.", "Doping only moves the Fermi level in the static crystal's bands, which is crude at 10²¹ per cm³. Phonon drag and polarons are left out, and whether the crystal can be so doped or so heated isn't calculated.", "The remaining notes are on the crystal's structure and ground state.", "The gap in r²SCAN+rVV10 is typically 20 to 30% too narrow, by our tests."], "caution": "Some of these results are doubtful; see the notes after them.", "values": {"net_doping_per_cm3": [1e+18, 1e+19, 1e+20, 1e+21], "seebeck_coefficient_microvolt_per_K": {"300 K": [593, 397, 211, 68], "600 K": [691, 493, 298, 124], "900 K": [746, 547, 350, 166]}, "seebeck_coefficient_with_scattering_by_density_of_states_microvolt_per_K": {"300 K": [496, 302, 138, 38], "600 K": [616, 419, 229, 72], "900 K": [677, 479, 284, 107]}, "seebeck_coefficient_by_axis_microvolt_per_K": {"a": {"300 K": [610, 412, 218, 62], "600 K": [690, 492, 295, 117], "900 K": [741, 542, 345, 160]}, "b": {"300 K": [604, 408, 223, 73], "600 K": [700, 502, 307, 126], "900 K": [748, 550, 353, 164]}, "c": {"300 K": [554, 358, 181, 67], "600 K": [675, 477, 286, 132], "900 K": [748, 550, 355, 182]}}, "conductivity_over_relaxation_time_1e18_per_ohm_m_s": {"300 K": [0.027, 0.27, 2.6, 22], "600 K": [0.023, 0.23, 2.3, 20], "900 K": [0.02, 0.2, 2.0, 18]}, "conductivity_over_relaxation_time_by_axis_1e18_per_ohm_m_s": {"a": {"300 K": [0.029, 0.3, 3.1, 25], "600 K": [0.027, 0.27, 2.7, 22], "900 K": [0.023, 0.23, 2.2, 19]}, "b": {"300 K": [0.03, 0.3, 3.1, 29], "600 K": [0.029, 0.29, 2.9, 26], "900 K": [0.025, 0.25, 2.5, 23]}, "c": {"300 K": [0.021, 0.2, 1.8, 11], "600 K": [0.014, 0.14, 1.4, 11], "900 K": [0.012, 0.12, 1.2, 10]}}, "fermi_level_below_the_valence_band_top_eV": {"300 K": [-0.1, -0.04, 0.03, 0.15], "600 K": [-0.28, -0.16, -0.03, 0.13], "900 K": [-0.48, -0.3, -0.12, 0.1]}, "conductivity_mass_in_electron_masses": {"300 K": [1.0, 1.1, 1.1, 1.3], "600 K": [1.2, 1.2, 1.2, 1.4], "900 K": [1.4, 1.4, 1.4, 1.6]}, "seebeck_mass_in_electron_masses": {"300 K": [2.2, 2.2, 2.3, 2.3], "600 K": [2.3, 2.3, 2.3, 2.3], "900 K": [2.3, 2.4, 2.4, 2.4]}, "highest_power_factor_over_relaxation_time_1e10_W_per_m_K2_s": {"300 K": 14, "600 K": 32, "900 K": 48}, "doping_at_that_power_factor_per_cm3": {"300 K": 3e+20, "600 K": 6e+20, "900 K": 1e+21}, "seebeck_coefficient_at_that_power_factor_microvolt_per_K": {"300 K": 136, "600 K": 157, "900 K": 166}, "gap_of_these_bands_eV": 3.87}, "structure": {"cell": {"a": 6.742, "b": 4.363, "c": 5.079}, "sites": [["Hg", "2a", 0, 0, 0], ["N", "2e", 0.25, 0, 0.2395], ["H", "4k", 0.25, 0.1875, 0.3613], ["Cl", "2f", 0.25, 0.5, 0.7226]], "relaxed_in": "r²SCAN+rVV10", "starting_structure": "a calculated one from the Materials Project"}, "ground_state": {"method": "r²SCAN+rVV10", "program": "dft", "energy_above_hull_meV_per_atom": 124, "magnetic_order": "none"}, "notes_on_the_results": {"notes": ["The bands are r²SCAN's, corrected by a fit to HSE06's own levels at 48 k-points. Near the edges the fit misses a point that is left out of it by about 1 meV, on average.", "The bands have a gap of 3.87 eV, against a gap of 2.96 eV in r²SCAN with spin–orbit coupling.", "Within 0.3 eV of their top, the valence bands have maxima at the zone-boundary point k = (0, 0.5, 0.5) (one valley) and at the zone-boundary point k = (0, 0, 0.5) (one valley, 0.03 eV lower). Here k is in the reciprocal axes of the conventional cell. Valleys with a barrier of under 15 meV between them count as one.", "The highest power factor is sought among the dopings of 10¹⁷ to 10²¹ per cm³ that give the coefficient the carriers' own sign, and leave the Fermi level within 0.5 eV of the gap. At 900 K it is still rising at one of those limits."]}, "run_times": {"this_property": ["r²SCAN single point, 2 runs (10 atoms): 8 s (72 k-points) and 14 s (240 k-points) on 4 vCPUs (Intel Xeon).", "r²SCAN single point with band energies, 2 runs (10 atoms, 72 k-points): 6 s (bands at 16 k-points) and 16 s (bands at 103 k-points) on 4 vCPUs.", "r²SCAN+SOC single point with band energies, 5 runs (10 atoms, 72 k-points): from 10 s (bands at 16 k-points) to 21 s (bands at 168 k-points) on 16 vCPUs (Intel Xeon), summing to 67 s.", "Gaussian-process model of a hybrid's correction to the bands, 3 runs: 2 s each on 4 vCPUs (AMD EPYC), summing to 6 s.", "HSE06+SOC single point with band energies, 2 runs (10 atoms, 54 k-points, light settings): 36 s (bands at 14 k-points) and 53 s (bands at 18 k-points) on 16 vCPUs (Intel Xeon).", "BoltzTraP2, band interpolation and Boltzmann transport (10 atoms, 6 bands, 261 irreducible k-points): 4 s on 4 vCPUs (AMD EPYC).", "BoltzTraP2, band interpolation and search for valleys (10 atoms, 6 bands, 261 irreducible k-points): 3 s on 4 vCPUs (AMD EPYC).", "Together these used 45 vCPU-minutes."]}}